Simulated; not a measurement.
{"formula": "Mg3Co2In7", "space_group": "C2/c", "property": "magnetic ground state among collinear orders", "method": {"name": "r²SCAN", "program": "dft", "known_error": "On metals of V to Ni other than oxides and halides in our tests, it told rightly whether a magnet has a net moment or is an antiferromagnet in 82 of 96, made strong magnets' net moments 14% too large on average, and gave moments to 13 of 22 that have no magnetic order. Its competing phases and elements may have used any of our builds. Put on one zero, their energies agreed within 0.13 meV per atom in nine of ten, but about one magnetic run in fifty ended in another state."}, "notes": ["The moments are spins alone, and a site's is that within a sphere whose radius is about 0.4 of its atom's shortest bond.", "The polarisation is averaged over about 0.1 eV.", "Moments that are too large can reverse the polarisation's sign, as they do in iron.", "r²SCAN puts the magnetic metals Cr, Fe and Co too low in energy beside many of their compounds, so one that has been made can seem unstable, most of all where that element is among its competing phases.", "In our tests r²SCAN made most magnetic metals' net moments too large, a few by over half. A weak moment can be several times too large, and even a large one may not be real."], "caution": "Some of these results are doubtful; see the notes after them.", "values": {"magnetic_order": "ferromagnetic", "kind_of_order_is_decided_in_this_method": true, "net_moment_μB_per_formula_unit": 1.25, "magnetisation_T": 0.057, "site_moments_μB": {"Co": 0.8}, "spin_polarisation_at_fermi_level_percent": 0, "list_of_orders": [{"order": "parallel spins", "energy_meV_per_magnetic_atom": 0}, {"order": "spins opposed in none of the Co–Co pairs at 3.02 Å, none at 5.17 Å, none at 5.49 Å and all at 5.54 Å", "energy_meV_per_magnetic_atom": 11.0}, {"order": "spins opposed in none of the Co–Co pairs at 3.02 Å, none at 5.17 Å, all at 5.49 Å and half at 5.54 Å (0.6 μB on Co)", "energy_meV_per_magnetic_atom": 15.5}, {"order": "spins opposed in half of the Co–Co pairs at 3.02 Å, none at 5.17 Å, all at 5.49 Å and half at 5.54 Å (0.6 μB on Co)", "energy_meV_per_magnetic_atom": 15.9}, {"order": "spins opposed in all of the Co–Co pairs at 3.02 Å, none at 5.17 Å, none at 5.49 Å and all at 5.54 Å", "energy_meV_per_magnetic_atom": 17.0}]}, "structure": {"cell": {"a": 9.826, "b": 10.256, "c": 10.136, "beta": 91.39}, "sites": [["Mg", "4e", 0, 0.1857, 0.25], ["Mg", "8f", 0.2052, 0.446, 0.3024], ["Co", "8f", 0.2441, 0.2706, 0.8514], ["In", "4e", 0, 0.7709, 0.25], ["In", "8f", 0.0696, 0.3755, 0.023], ["In", "8f", 0.1206, 0.0756, 0.9835], ["In", "8f", 0.2346, 0.3373, 0.6057]], "relaxed_in": "r²SCAN", "starting_structure": "a guess, made by putting other elements into another crystal's structure, and relaxing or resizing it with learned potentials"}, "ground_state": {"method": "r²SCAN", "program": "dft", "energy_above_hull_meV_per_atom": 36}, "notes_on_the_results": {"notes": ["By their coarse meshes of k-points, the list's energies can be several meV off.", "This is the lowest state found from 12 collinear starts. The list's distances and energies, per Co, are from rougher runs with fewer k-points, on the structure relaxed from parallel spins. With the two compared states relaxed and with the full k-points, the best other state lies 7.8 meV per Co higher. The list leaves out further states, from +19.2 up."]}}